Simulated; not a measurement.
{"step": "AlH(CH3)2* → Al(CH3)2* + H*", "covered_by": "I*, 10 in the cell, or 6.8 a nm²", "face": "θ-CuAl₂(001)", "about": "Part of a network of reactions for the thermal atomic layer deposition of CuAl2 on itself. The slab was cut from the crystal at rev-vdW-DF2's lattice (a = 6.044, c = 4.870 Å), and is 7.1 Å thick, with its lowest 55% of atoms held and Al outermost. In rev-vdW-DF2 it had the lowest surface energy of 29 endings of 9 low-index faces that aren't polar, each in its smallest cell, at chemical potentials midway between those of the film's equilibria with its two neighbouring solids. In rev-vdW-DF2's tests of this slab with Cl, CO and an adatom, a finer k-mesh than the energies' moved an energy of adsorption by up to 0.07 eV (5.8%), a wider cell (where the site was the same) by 0.02 eV (1.8%), and more held layers by 0.10 eV (8.0%), where the percentages are of those energies' mean size. The film is taken to be this form of the crystal, though it may grow in another, or be amorphous.", "method": "Plane-wave PAW DFT in our DFT code. rev-vdW-DF2 made the structures and vibrations, from starts that learned potentials proposed, and r²SCAN+rVV10, optB88-vdW and RPBE are single points on those structures. optB88-vdW is close kin to rev-vdW-DF2, so their agreement shows little. RPBE has no dispersion, so it binds large fragments too weakly, to the slab and to each other. A star marks what is adsorbed. Energies are electronic, with no zero-point energy unless they say so. PET-MAD ran with D3 dispersion. The slab is Al64Cu24, with its lowest 48 atoms held, in a cell of 1.46 nm² by 27.5 Å, with a dipole correction. Its k-mesh is 3×3 for structures and 3×3 for energies, which are extrapolated from a Gaussian smearing of 0.2 eV. Each energy had a search for lower electronic states. rev-vdW-DF2's also tested for a magnet, and the other methods have spin only where it found one. In a bond or a structure the slab's atoms are marked (s) and the layer's (l), and z is from the slab's highest atom under the layer alone. Atoms count as bonded within 1.22 times the sum of their covalent radii plus 0.1 Å, and hollows of different stacking aren't told apart. Wavenumbers are with the slab held still, so by the reduced mass the stretch of a bond to one of its atoms is too low, by up to about half where that atom is much the lighter. The layer is held still too, so the stretch of a heavy atom's bond to one of its light atoms can be several times too low. The layer's copies are spectators, and whatever the equation names is added to them. Every structure has that same count, which stay whole on the slab but are arranged anew, and its energy is taken against the layer alone, as its own search arranged it, which needn't be the lowest way. What is added can squeeze the spectators into the rest of a small cell, which can cost more than on a wide face at this coverage. Only a metal atom that is added, bare or in a complex, may bond to spectators, and not if one of its ligands is their like. Any other bond to one counts as another species, and so as another step. Whether such a layer would form, or last at a process's temperature, isn't tested here. Each reactant and product is at its lowest found, in a cell of its own with the whole layer. But AlH(CH3)2* was sought by landing the free molecule, so a lower form may lie behind a barrier. A path may pass through such a form, and the values still count from the given one.", "the_layer_alone_in_rev-vdW-DF2": {"copies_by_their_bonds": {"I to 1 Al": 5, "I to 2 Al": 3, "I to 3 Al": 2}}, "search": "The learned potential PET-MAD began 18 scans and 40 guesses with the bonds half made, tried tops in 112 further arrangements of the spectators, and refined the lowest. DFT tried 2 of its lowest paths, and a lower one may exist. Moves between sites, of the spectators too, are taken to be faster than the step.", "known_errors": ["Against 15 barriers of small molecules on Ru, Rh, Ir and NiAl, derived from measurements (three are those of functionals that match molecular beams, one of them RPBE), the mean absolute error was 0.41 eV (46% of the mean size) in rev-vdW-DF2, 0.50 (55%) in r²SCAN+rVV10, 0.35 (39%) in optB88-vdW and 0.16 (18%) in RPBE. On average rev-vdW-DF2 put the 7 from the gas 0.56 eV (77%) too low, the 5 splittings on the surface 0.29 eV (31%) too low and the 3 recombinations 0.28 eV (22%) too high. In rev-vdW-DF2, 29 differences between them of over 0.2 eV (0.87 on average) were 58% off, and 86% had the right sign. So rev-vdW-DF2 missed our pass mark (0.2 eV and 25%, with differences under 50% off and 85% right in sign). RPBE met it. Trends between faces are barely tested. No measured case had a halogen, a precursor or a large ligand, or was on Mo or a silicide.", "In all 26 whole reactions that were checked against tabulated enthalpies (of metal halides, carbonyls and RuO₄), all four methods put the way from the gaseous precursor to the film too far uphill, by a mean 1.6 to 1.9 eV a molecule (47% to 57% of the mean size). Their spread doesn't show this error, and how it's shared among the steps is unknown.", "That check is of clean faces. Among spectators only two values were checked, water's binding among O on Ru and CO's barrier to burning among O on Rh (with 0.44 of a layer, against the measured 0.5), and the mean absolute error was 0.18 eV (20% of the mean size) in rev-vdW-DF2, 0.33 (37%) in r²SCAN+rVV10, 0.18 (21%) in optB88-vdW and 0.27 (30%) in RPBE. These are too few for a pass.", "A lower arrangement may exist. A fragment that is no step's reactant has seldom had such a start.", "Of 161 random states and tops on covered faces, a search twice as long from another seed found one lower by over 0.1 eV for 29 (18%), by 1.12 eV at most, and only a higher one for 25. It found one for 1 of the 2 that had none.", "In 14 random cases with no spin in the narrower cells, VASP's r²SCAN+rVV10 gave the saddles' heights over their two ends within 0.008 eV of this program's on average (1.0% of their mean size), and 0.04 eV at worst."], "outcome": "The top is a saddle that was converged on DFT's forces, with a negative curvature along its mode. DFT relaxations from its two sides gave the structures before and after it. Those could stop at 0.05 eV/Å, so either may be a shelf and no true minimum.", "top_above_the_reactants_eV": {"covered": {"rev-vdW-DF2": 0.73, "r²SCAN+rVV10": 0.86, "optB88-vdW": 0.75, "RPBE": 0.63, "range": "0.23 eV, 31% of their mean size (0.13 eV without RPBE)"}, "clean": {"rev-vdW-DF2": 0.45, "r²SCAN+rVV10": 0.61, "optB88-vdW": 0.43, "RPBE": 0.4}}, "top_above_the_free_molecule_eV": {"covered": {"rev-vdW-DF2": -0.38, "r²SCAN+rVV10": -0.3, "optB88-vdW": -0.44, "RPBE": 0.61, "range": "1.05 eV, 243% of their mean size (0.14 eV without RPBE)", "signs": "differ, but only by RPBE's"}, "clean": {"rev-vdW-DF2": -1.08, "r²SCAN+rVV10": -1.1, "optB88-vdW": -1.13, "RPBE": -0.57}}, "top_above_the_products_eV": {"covered": {"rev-vdW-DF2": 1.04, "r²SCAN+rVV10": 1.44, "optB88-vdW": 1.07, "RPBE": 1.33, "range": "0.40 eV, 33% of their mean size (0.40 eV without RPBE)"}, "clean": {"rev-vdW-DF2": 0.02, "r²SCAN+rVV10": 0.18, "optB88-vdW": -0.04, "RPBE": -0.1}}, "reaction_energy_eV": {"covered": {"rev-vdW-DF2": -0.31, "r²SCAN+rVV10": -0.58, "optB88-vdW": -0.31, "RPBE": -0.7, "range": "0.39 eV, 82% of their mean size (0.27 eV without RPBE)", "signs": "agree"}, "clean": {"rev-vdW-DF2": 0.43, "r²SCAN+rVV10": 0.43, "optB88-vdW": 0.48, "RPBE": 0.51}}, "rise_of_the_top_from_the_clean_face_eV": {"rev-vdW-DF2": 0.7, "r²SCAN+rVV10": 0.79, "optB88-vdW": 0.69, "RPBE": 1.17, "range": "0.48 eV, 57% of their mean size (0.10 eV without RPBE)", "signs": "agree"}, "rates": {"about": "By transition-state theory, at kT/h over the highest in free energy of the top and the two sides, with no tunnelling, diffusion or count of equivalent paths. Where two fragments meet, a constant is per site, and is to be multiplied by both coverages. The adsorbate's atoms vibrate harmonically on a rigid slab, with imaginary modes and those under 50 cm⁻¹ raised to that, which understates the entropy of what is loosely bound. They leave out the layer's own vibrations and the entropy of its arrangements.", "°C": [200, 300, 400], "forward": {"rev-vdW-DF2_zero_point_change_to_the_top_eV": -0.06, "rev-vdW-DF2_prefactor_over_the_top_at_300_°C_per_s": "7.5e+12", "log10_rate_constant_per_s": {"rev-vdW-DF2": [5.7, 7.0, 7.9], "r²SCAN+rVV10": [4.3, 5.9, 7.0], "optB88-vdW": [5.5, 6.8, 7.8], "RPBE": [6.8, 7.9, 8.7], "range": [2.5, 2.0, 1.7], "range_without_RPBE": [1.4, 1.1, 0.9]}}, "backward": {"rev-vdW-DF2_zero_point_change_to_the_top_eV": -0.03, "rev-vdW-DF2_prefactor_over_the_top_at_300_°C_per_s": "2.3e+12", "log10_rate_constant_per_s": {"rev-vdW-DF2": [1.6, 3.5, 4.8], "r²SCAN+rVV10": [-2.6, 0.0, 1.9], "optB88-vdW": [1.3, 3.3, 4.7], "RPBE": [-1.5, 1.0, 2.7], "range": [4.2, 3.5, 2.9], "range_without_RPBE": [4.2, 3.5, 2.9]}}, "from_the_gas": {"about": "Of an ideal gas that is trapped at every collision, and then either leaves or takes this step, on 15 sites a nm². It assumes a free way to where the path begins, which may be a ready hole in the layer, so the real chance may be orders of magnitude lower.", "collisions_per_site_and_s_at_10_Pa": [11000.0, 9600.0, 8900.0], "log10_chance_per_collision_if_the_way_in_is_free": {"rev-vdW-DF2": [-1.7, -2.2, -2.6], "r²SCAN+rVV10": [-2.5, -2.9, -3.2], "optB88-vdW": [-1.1, -1.7, -2.2], "RPBE": [-12.2, -10.9, -10.0], "range": [11.1, 9.2, 7.8], "range_without_RPBE": [1.4, 1.2, 1.0]}}}, "in_rev-vdW-DF2": {"apart": {"AlH(CH3)2*": "H to 1 Al; Al to a spectator's I (×2)", "Al(CH3)2*": "it lies clear of the slab; Al to a spectator's I (×2)", "H*": "H to 2 Al"}, "along_the_path": {"before": {"eV_against_the_top_on_the_structures_mesh": -0.73, "parting_Al1–H10_Å": 1.74, "bonded": "H to 1 Al; Al to a spectator's I (×2)"}, "top": {"eV_against_the_top_on_the_structures_mesh": 0.0, "parting_Al1–H10_Å": 2.47, "bonded": "H to 2 Al; Al to a spectator's I (×2)"}, "after": {"eV_against_the_top_on_the_structures_mesh": -0.64, "parting_Al1–H10_Å": 4.23, "bonded": "H to 2 Al; Al to a spectator's I (×2)"}}, "at_the_top": {"bonds_to_the_slab_Å": {"H10–Al(s)": [1.75, 1.96]}, "own_bonds_Å": {"Al1–C2": 1.96, "Al1–C6": 1.96}, "bader_charge_e": -0.14, "bader_charges_e": {"Al1": 2.12, "C2": -0.73, "C6": -0.73}, "work_function_eV": {"the_layer_alone": 4.96, "with_it": 4.75}, "wavenumbers_cm-1": "100i 60 115 135 141 151 161 172 178 301 545 582 640 674 689 696 698 1177 1177 1182 1385 1390 1391 1399 2926 2928 2998 3003 3011 3017", "to_the_nearest_spectators_Å": ["Al1–I(l) 2.74", "Al1–I(l) 2.93", "H3–I(l) 3.25"], "structure_Å": "Al1 0.00 0.00 3.38; C2 1.79 -0.20 4.16; H3 2.60 -0.25 3.43; H4 1.83 -1.13 4.76; H5 1.99 0.64 4.84; C6 -1.76 -0.19 4.21; H7 -2.59 -0.14 3.49; H8 -1.85 -1.15 4.75; H9 -1.90 0.63 4.94; H10 0.77 -0.01 1.03; Al(s) 2.33 0.28 -0.12; Al(s) -0.50 0.23 -0.15; I(l) -0.07 2.65 2.68; I(l) 0.01 -2.67 2.18; I(l) 3.92 -2.97 2.23"}}, "notes": ["AlH(CH3)2* is bound differently on the clean face (Al to 3 Al; H to 1 Al), so the two faces' values are of unlike states.", "Al(CH3)2* is bound differently on the clean face (Al to 4 Al and 1 Cu; C to 1 Al), so the two faces' values are of unlike states.", "The two faces' tops are bound in unlike ways, so their difference includes a change of path.", "Where a top lies below the reactants or the products, the barrier is only the rise to the higher of those."], "doubts": ["The barrier to getting through the layer from the gas has no estimate here, and may be what limits this step.", "Some of these results are doubtful; see the notes after them."], "notes_on_the_results": {"doubts": ["AlH(CH3)2*, with the layer, moves an atom of the slab by about 0.87 Å, so it doesn't simply lie on the face as that was cut.", "In rev-vdW-DF2 2 of 6 starts of AlH(CH3)2* didn't stay as they were. The lowest of those bonded to a spectator, or changed or pushed off one, 0.11 eV below the given state, which may be short-lived.", "H*, with the layer, moves an atom of the slab by about 0.78 Å, so it doesn't simply lie on the face as that was cut.", "The top, with the layer, moves an atom of the slab by about 0.92 Å, so it doesn't simply lie on the face as that was cut."]}, "run_times": ["a search for a fragment's layers with the learned potential PET-MAD (104 atoms): 2,103 s on 16 vCPUs (AMD EPYC).", "anneals by molecular dynamics, and relaxations with a learned potential, and not DFT (98 atoms): 121 s on one shared H100.", "relaxations with a learned potential, and not DFT (98 atoms): 1 s on one shared H100.", "rev-vdW-DF2 relaxation of a slab in our DFT code, 5 runs (98 atoms): 152 to 297 s each on 16 vCPUs (AMD EPYC).", "rev-vdW-DF2 single point on a slab in our DFT code, with a search for lower electronic states, 4 runs (98 to 108 atoms): 47 to 521 s each on 16 vCPUs (AMD EPYC, Intel Xeon).", "a search for a fragment's poses with the learned potential PET-MAD (98 atoms): 1,267 s on 16 vCPUs (AMD EPYC).", "a search for a step's saddles with the learned potential PET-MAD, 2 runs (98 to 108 atoms): 996 to 2,824 s each on 16 vCPUs (AMD EPYC, Intel Xeon).", "a search for a fragment's poses among spectators with the learned potential PET-MAD (108 atoms): 1,616 s on 16 vCPUs (AMD EPYC).", "rev-vdW-DF2 search for a saddle and its ends in our DFT code, with the learned potential PET-MAD choosing the steps (108 atoms): 2,874 s on 16 vCPUs (Intel Xeon).", "r²SCAN+rVV10 single point on a slab in our DFT code, with a search for lower electronic states, 2 runs (98 to 108 atoms): 124 to 221 s each on 16 vCPUs (AMD EPYC, Intel Xeon).", "optB88-vdW single point on a slab in our DFT code, with a search for lower electronic states, 2 runs (98 to 108 atoms): 54 to 69 s each on 16 vCPUs (AMD EPYC).", "RPBE single point on a slab in our DFT code, with a search for lower electronic states, 2 runs (98 to 108 atoms): 41 to 67 s each on 16 vCPUs (AMD EPYC, Intel Xeon).", "rev-vdW-DF2 force constants of an adsorbate by finite differences in our DFT code, 2 runs (108 atoms): 799 to 884 s each on 16 vCPUs (AMD EPYC)."]}